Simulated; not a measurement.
{"formula": "YAgNiF6", "space_group": "P-31c", "property": "altermagnetism and spin splitting", "method": {"name": "r²SCAN+U (U = 2.4 eV on Ni)", "program": "dft", "known_error": "Its classing of a given order agreed with a second analysis for all 137 antiferromagnets in our tests, so it is as sure as the calculated order and structure."}, "notes": ["These values belong to the calculated collinear order, which may well not be the real one, and another order would have others.", "The remaining notes are on the crystal's structure and ground state.", "In our tests on five chlorides and bromides, the gap in r²SCAN with a U was up to 1.5 eV too narrow. We have tested no fluoride, whose gap may be several eV too narrow.", "r²SCAN+U can choose the wrong magnetic order, or give one to a crystal that really has none."], "caution": "The crystal's structure or ground state is in some doubt; see the notes after the results.", "structure": {"cell": {"a": 5.65, "c": 9.683}, "sites": [["Ag", "2b", 0, 0, 0], ["Y", "2c", "1/3", "2/3", 0.25], ["Ni", "2d", "2/3", "1/3", 0.25], ["F", "12i", 0.0227, 0.3776, 0.6379]], "relaxed_in": "r²SCAN+U (U = 2.4 eV on Ni)", "starting_structure": "a calculated one from the Alexandria database"}, "values": {"is_altermagnet": false, "largest_spin_moment_within_a_sphere_μB": 1.75}, "ground_state": {"method": "r²SCAN+U", "program": "dft", "energy_above_hull_meV_per_atom": 120, "magnetic_order": "antiferromagnetic", "kind_of_order_is_decided_in_this_method": false}, "notes_on_the_results": {"notes": ["In the calculated order, spins are parallel out to 5.65 Å, and opposed in all of the Ni–Ni pairs at 5.84 Å and in all at 8.12 Å. The real crystal's pattern can be another.", "It isn't an altermagnet, since an inversion takes one spin's atoms to the other's, which makes the two spins' bands the same at every k-point. None of the orders that were searched is one.", "The remaining notes are on the crystal's structure and ground state.", "The magnetic order is undecided, since the lowest states are too close to rank with confidence.", "The gap depends on the order: in r²SCAN+U and on the same k-points, another state, with a net moment of 2.0 μB per formula unit, has a gap that is 0.06 eV narrower."]}}